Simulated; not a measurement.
{"formula": "K3Gd3P4S16", "space_group": "C2/c", "property": "orbital make-up of the electronic states", "method": {"name": "r²SCAN+rVV10, with Löwdin's projections of the states", "program": "our DFT code", "known_error": "In our tests on 61 crystals, our DFT code and VASP agreed within 0.05 eV on a centre and 1 point on a share nine times in ten, but another choice of orbitals often changes a share by 10 to 60% of itself, and typically moves a centre by 0.1 eV, or by 0.3 for an early metal's d and 0.7 for a metal's p."}, "notes": ["Our DFT code projects the states on free atoms' orbitals, made orthogonal by Löwdin's method, and our own script averages over energy, so counts and shares are approximate.", "A shell's centre is the mean energy of the middle 80% of its filled states, over all its element's atoms, and its marks are the means around their 10% and 90% points. Its count includes its share of the bonds, so a formally empty shell has one too.", "r²SCAN puts Gd's filled 4f states about 3 eV too high, and its empty ones too low.", "Energies are from the valence-band top, and states are counted down to −12 eV, or −17 for K 3p, Gd 5d, P 3p and S 3p. A shell may have gaps between its marks, so its centre is a mean and needn't be a level. Weight in a distant band can pull a mark far out, and the centre too.", "The shares of the highest filled and the lowest empty state are means over any states that are degenerate with them. Those within 0.3 eV can differ, since a flatter band nearby can outweigh that state.", "The rest of the states lies in shells that aren't named, such as most elements' outer s, or in no orbital, as between the atoms. Most metals' empty p shells aren't projected on, so their neighbours' counts and shares take in part of that weight.", "The d shell of Gd is wide enough to take in part of the neighbours' states, so its weight in the filled states can be too high.", "These states are calculated without spin–orbit coupling, which would split Gd 4f.", "The remaining notes are on the crystal's structure and ground state.", "The gap in r²SCAN+rVV10 is typically 20 to 30% too narrow, by our tests.", "r²SCAN+rVV10 can choose the wrong magnetic order, or give one to a crystal that really has none."], "caution": "The crystal's structure or ground state is in some doubt; see the notes after the results.", "structure": {"cell": {"a": 15.991, "b": 11.561, "c": 14.473, "beta": 90.6}, "sites": [["K", "4a", 0, 0, 0], ["K", "8f", 0.2091, 0.1789, 0.338], ["Gd", "4e", 0, 0.7504, 0.25], ["Gd", "8f", 0.1301, 0.3823, 0.0124], ["P", "8f", 0.0817, 0.3164, 0.5228], ["P", "8f", 0.185, 0.1463, 0.8605], ["S", "8f", 0.0068, 0.2626, 0.4161], ["S", "8f", 0.0194, 0.4362, 0.6045], ["S", "8f", 0.0915, 0.0484, 0.8056], ["S", "8f", 0.1113, 0.1826, 0.6071], ["S", "8f", 0.1584, 0.3169, 0.8272], ["S", "8f", 0.1853, 0.3956, 0.4729], ["S", "8f", 0.1863, 0.1329, 0.0015], ["S", "8f", 0.2012, 0.3985, 0.189]], "relaxed_in": "r²SCAN+rVV10", "starting_structure": "a calculated one from the Materials Project"}, "values": {"filled_shells": {"K 3p": {"electrons_per_atom": 6.0, "centre_eV": -12.62, "lower_mark_eV": -12.9, "upper_mark_eV": -12.2}, "Gd 5d": {"electrons_per_atom": 1.8, "centre_eV": null, "lower_mark_eV": null, "upper_mark_eV": -0.8}, "Gd 4f": {"electrons_per_atom": 7.1, "centre_eV": -4.29, "lower_mark_eV": -4.5, "upper_mark_eV": -4.2}, "P 3p": {"electrons_per_atom": 2.8, "centre_eV": null, "lower_mark_eV": null, "upper_mark_eV": -4.2}, "S 3p": {"electrons_per_atom": 4.6, "centre_eV": -2.16, "lower_mark_eV": -5.4, "upper_mark_eV": -0.5}}, "shares_within_0.3_eV_of_the_valence_band_top_percent": {"S 3p": 95, "Gd 5d": 2, "Gd 4f": 1, "the rest": 2}, "shares_within_0.3_eV_of_the_conduction_band_bottom_percent": {"Gd 4f": 89, "Gd 5d": 4, "S 3p": 3, "the rest": 4}, "shares_of_the_highest_filled_state_percent": {"S 3p": 96, "Gd 5d": 2, "the rest": 2}, "shares_of_the_lowest_empty_state_percent": {"Gd 4f": 54, "S 3p": 15, "Gd 5d": 12, "P 3p": 1, "the rest": 19}, "other_spins_edge_below_the_valence_band_top_eV": 0.04, "other_spins_edge_above_the_conduction_band_bottom_eV": 0.07, "top_and_bottom_have_opposite_spins": true}, "ground_state": {"method": "r²SCAN+rVV10", "program": "our DFT code", "energy_above_hull_meV_per_atom": 0, "magnetic_order": "ferromagnetic", "kind_of_order_is_decided_in_this_method": false}, "notes_on_the_results": {"notes": ["Part of Gd 5d lies far down, among the s bands, which pull its lower mark down to −12.1 eV, and can pull its centre too, which comes out at −3.37 eV, so neither is given as a value.", "Part of P 3p lies far down, among the s bands, which pull its lower mark down to −12.8 eV, and can pull its centre too, which comes out at −7.54 eV, so neither is given as a value.", "The highest energy at which K 3p holds most of the states is −12.07 eV, with no empty range between that and the next filled states.", "The remaining notes are on the crystal's structure and ground state.", "The magnetic order is undecided, since the lowest states are too close to rank with confidence."]}, "run_times": {"this_property": ["Our DFT code, r²SCAN+rVV10 single point with density of states (52 atoms, 3×3×3 k-mesh, 144-point k-mesh for the density of states, spin-polarised): 12 min on 16 vCPUs (AMD EPYC)."]}}